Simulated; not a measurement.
{"formula": "Fe11Si", "space_group": "Cmmm", "property": "magnetic moments under pressure", "method": {"name": "r²SCAN, from cells of slightly less and more volume with the shape and atoms relaxed, at 0 K", "program": "dft", "known_error": "In our tests of r²SCAN on three strongly magnetic metals, the net moment's fall with pressure was within 12% of the measured one in two of them, but three times too small in YFe₂, and in 29 crystals whose d ln m/d ln V was 1 or more, another meta-GGA found no magnetic order in half, and typically differed by a factor of two in the rest."}, "notes": ["The remaining notes are on the crystal's structure and ground state.", "r²SCAN puts the magnetic metals Cr, Fe and Co too low in energy beside many of their compounds, so one that has been made can seem unstable, most of all where that element is among its competing phases.", "r²SCAN can give a metal moments that are too large, or that the real one lacks, and can choose the wrong order."], "caution": "Some of these results are doubtful; see the notes after them.", "values": {"log_moment_slope_with_log_volume": 0.69, "hydrostatic_bulk_modulus_GPa": 174}, "structure": {"cell": {"a": 4.028, "b": 12.113, "c": 5.697}, "sites": [["Fe", "2a", 0, 0, 0], ["Fe", "4i", 0, 0.3336, 0], ["Fe", "4j", 0, 0.336, 0.5], ["Fe", "4l", 0, 0.5, 0.2474], ["Fe", "8n", 0, 0.167, 0.2514], ["Si", "2d", 0, 0, 0.5]], "relaxed_in": "r²SCAN", "starting_structure": "a guess, made by putting other elements into another crystal's structure, and relaxing or resizing it with learned potentials"}, "ground_state": {"method": "r²SCAN", "program": "dft", "energy_above_hull_meV_per_atom": 2, "magnetic_order": "ferromagnetic"}, "notes_on_the_results": {"notes": ["With 2% less and more volume (steps of 0.02 in ln V), and the shape and atoms relaxed, in the same magnetic order, the pressure changes by +3.58 and −3.37 GPa, which is a bulk modulus of 174 GPa. Each 1% of volume changes a by 0.33%, b by 0.32% and c by 0.35%.", "The integral of the spin density's size, which is 2.61 μB per atom, changes by −1.44% when squeezed and by +1.30% when stretched, so d ln m/d ln V is 0.69. The net moment changes by −0.365 and +0.315 μB per formula unit.", "Its elastic constants didn't settle whether the structure is mechanically stable, and these results are for it with its symmetry kept."]}, "run_times": {"this_property": ["r²SCAN relaxation in a fixed cell, 8 runs (12 atoms, 576 k-points, spin-polarised, 3 steps): 26 to 50 s each on 16 vCPUs (AMD EPYC), summing to 5.0 min."]}}